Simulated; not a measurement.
{"subject": "a clean grain boundary", "material": "Al (fcc)", "boundary": "Σ99 (771)[1-10] symmetric tilt boundary", "method": "Plane-wave PAW DFT in our DFT code, at 0 K, without vibrations or spin–orbit coupling. The cell is a periodic bicrystal of 70 atoms, with two equivalent boundaries about 14 Å apart. r²SCAN relaxed its atoms (to 0.01 eV/Å, from a shaken start in place of the program's test for saddles) and its third vector, with the other two held at r²SCAN's bulk lattice. The boundary's energy is the bicrystal's excess over the perfect crystal, on the same k-points in the plane. The work of separation is the energy to part one boundary into two faces in the same repeat, so it has no plastic work and no larger reconstruction. The faces are as the cut leaves them, and may keep part of the boundary. r²SCAN relaxed the faces on a coarser mesh, and their energy is on the bicrystal's. The values in PBEsol and RPBE are single points on r²SCAN's structures, scaled evenly to each method's own bulk volume. The bicrystal's mesh has 405 k-points, a Gaussian smearing of 0.15 eV is extrapolated to none, and the smooth cutoff's middle is 450 eV in r²SCAN, 450 eV in PBEsol and 450 eV in RPBE. The search for lower electronic states was on for these energies.", "search": "Potentials only proposed the structures. 1,218 trials, many with annealing, varied the grains' slide and the boundary's number of atoms, in repeats of up to 2 coincidence cells. Most ran on the learned potential NEP89, and the learned potential PET-MAD ranked the best. The first two searches, which were independent, ended on the same energy. r²SCAN relaxed 6 candidates, and this is the lowest that ended soundly, or the simplest within 0.003 J/m² plus 0.7% of it. The cut is the weakest that the potential found among 46 flat and wavy ones, with the two weakest compared in r²SCAN.", "lab_check": "This sort missed its lab check, of clean boundaries in metals. The median of three of our higher-energy boundaries stood for a polycrystal. The energies were measured hot, and ours are at 0 K. Works of separation are unchecked.", "our_tests": "These are of samples from all our crystals. Of 62 boundaries searched again, about three times as long and from other seeds, 4 fell by 3 to 5% in energy and no other by over 1%. In 30, grains 1.7 times as thick changed the energy by 1.3% on average (at most 6.5%), and the excess volume by 0.03 Å (10% of its mean). Relaxing 13 again, with no symmetry and the program's own tolerances and test for saddles, left 12 within 0.5%, while one grain of the other transformed. On six, VASP's r²SCAN was within 3% of our DFT code's in the work of separation, and in the energy within 4%, or 0.003 J/m² for a twin of 0.02.", "geometry": {"relation": "The upper grain is the lower one turned by 180° about the boundary's normal.", "disorientation_deg": 11.5, "lower_grain's_directions": {"x": "[1-10]", "y": "[1 1 -14]"}, "r²SCAN_lattice_constants_A": [3.995, 3.995, 3.995], "in_series": ["symmetric tilt about [1-10], at 168.5° (the tilt angle, which is 0° on (001))"]}, "boundary_energy_J_m2": {"r²SCAN": 0.45, "PBEsol": 0.386, "RPBE": 0.341}, "work_of_separation_J_m2": {"r²SCAN": 1.78, "PBEsol": 1.93, "RPBE": 1.47}, "agreement": "The methods agree on the sign of the boundary's energy, and span 24% of r²SCAN's value. The methods agree on the sign of the work of separation, and span 26% of r²SCAN's value.", "r²SCAN_form": {"about": "A bond joins atoms within 3.41 Å. An atom is disturbed if its nearest shells, of twelve or more atoms, lie, as a root mean square, over a tenth of the shortest bond from their places in either grain. A hole's radius is the distance from its middle to the nearest nucleus. Counts are for one boundary.", "excess_volume_A3_per_A2": 0.27, "repeat_in_coincidence_cells": 1, "repeat's_area_A2": 39.7, "the_boundary's_plane_is": "a mirror", "disturbed_atoms_per_nm2": 12.6, "net_bonds_missing_per_nm2": 7.6, "bonds_cut_in_separation_per_nm2": 45.3, "shortest_distances_A": {"bicrystal": {"Al–Al": 2.59}, "bulk": {"Al–Al": 2.82}}, "roomiest_hole's_radius_A": {"bicrystal": 2.23, "bulk": 2.0}}, "r²SCAN_sites": {"about": "The 12 most disturbed of the boundary's unlike sites, and then the bulk's.", "columns": ["element", "height_over_the_boundary_A", "in_each_repeat", "bonds", "shortest_bond_A", "mean_bond_A", "voronoi_volume_A3"], "rows": [["Al", 1.29, 2, 10, 2.59, 2.75, 16.3], ["Al", 0.0, 1, 12, 2.82, 2.95, 18.3], ["Al", 1.94, 2, 11, 2.73, 2.88, 17.9], ["Al", 0.0, 1, 12, 2.74, 2.79, 15.4], ["Al", 0.0, 1, 12, 2.82, 2.84, 16.3], ["Al", 3.92, 2, 12, 2.64, 2.84, 16.1], ["Al", 1.45, 2, 12, 2.82, 2.88, 16.9], ["Al", 1.41, 2, 12, 2.79, 2.82, 15.8], ["Al", 4.86, 2, 12, 2.74, 2.85, 16.3], ["Al", 3.16, 2, 12, 2.77, 2.86, 16.4], ["Al", 2.85, 2, 12, 2.78, 2.84, 16.3], ["Al", 2.74, 2, 12, 2.74, 2.8, 15.6], ["Al", "bulk", null, 12, 2.82, 2.82, 15.9]]}, "r²SCAN_other_forms": [{"repeat_in_coincidence_cells": 2, "boundary_energy_J_m2": 0.498, "excess_volume_A3_per_A2": 0.33}, {"repeat_in_coincidence_cells": 1, "boundary_energy_J_m2": 0.498, "excess_volume_A3_per_A2": 0.27}], "r²SCAN_structure": {"about": "The relaxed bicrystal, in Cartesian Å. One boundary lies at z = 14.32, and the other at about 0.", "cell": [[2.825, 0.0, 0.0], [1.412, 14.052, 0.0], [0.0, 0.0, 28.646]], "atoms": ["Al 2.82 3.39 0.00", "Al 1.41 13.46 0.00", "Al 1.41 9.34 0.00", "Al 1.41 5.44 1.29", "Al 1.41 1.44 1.41", "Al 2.82 11.46 1.45", "Al 2.82 7.67 1.94", "Al 2.82 3.53 2.74", "Al 1.41 13.57 2.85", "Al 1.41 9.71 3.16", "Al 1.41 5.71 3.92", "Al 1.41 1.66 4.21", "Al 2.82 11.79 4.44", "Al 2.82 7.86 4.86", "Al 2.82 3.82 5.48", "Al 1.41 13.89 5.74", "Al 1.41 9.95 6.04", "Al 1.41 5.96 6.65", "Al 1.41 1.98 7.03", "Al 2.82 12.08 7.29", "Al 2.82 8.09 7.67", "Al 2.82 4.10 8.28", "Al 2.82 0.16 8.58", "Al 1.41 10.24 8.85", "Al 1.41 6.19 9.47", "Al 1.41 2.27 9.88", "Al 2.82 12.39 10.12", "Al 2.82 8.34 10.40", "Al 2.82 4.34 11.16", "Al 2.82 0.48 11.47", "Al 1.41 10.52 11.59", "Al 1.41 6.38 12.38", "Al 1.41 2.59 12.87", "Al 2.82 12.61 12.92", "Al 2.82 8.62 13.03", "Al 1.41 10.66 14.32", "Al 2.82 0.60 14.32", "Al 2.82 4.71 14.32", "Al 2.82 8.62 15.62", "Al 2.82 12.61 15.73", "Al 1.41 2.59 15.77", "Al 1.41 6.38 16.26", "Al 1.41 10.52 17.06", "Al 2.82 0.48 17.18", "Al 2.82 4.34 17.49", "Al 2.82 8.34 18.24", "Al 2.82 12.39 18.53", "Al 1.41 2.27 18.76", "Al 1.41 6.19 19.18", "Al 1.41 10.24 19.80", "Al 2.82 0.16 20.06", "Al 2.82 4.10 20.37", "Al 2.82 8.09 20.97", "Al 2.82 12.08 21.35", "Al 1.41 1.98 21.62", "Al 1.41 5.96 22.00", "Al 1.41 9.95 22.60", "Al 1.41 13.89 22.91", "Al 2.82 3.82 23.17", "Al 2.82 7.86 23.79", "Al 2.82 11.79 24.21", "Al 1.41 1.66 24.44", "Al 1.41 5.71 24.72", "Al 1.41 9.71 25.48", "Al 1.41 13.57 25.79", "Al 2.82 3.53 25.91", "Al 2.82 7.67 26.70", "Al 2.82 11.46 27.20", "Al 1.41 1.44 27.24", "Al 1.41 5.44 27.35"]}, "run_times": ["search for the boundary's low forms, on the learned potential NEP89 (in LAMMPS) and the learned potential PET-MAD, 2 runs: 389 to 443 s each on 16 vCPUs (AMD EPYC).", "r²SCAN relaxation of the bulk, in our DFT code (1 atoms): 8 s on 16 vCPUs (AMD EPYC).", "r²SCAN relaxation of one form of the boundary, with single points of it and of the perfect crystal, in our DFT code, 5 runs (68 to 72 atoms): 113 to 267 s each on 16 vCPUs (AMD EPYC, Intel Xeon).", "r²SCAN relaxation of one form of the boundary, with single points of it and of the perfect crystal, in our DFT code (138 atoms): 159 s on 32 vCPUs (Intel Xeon).", "r²SCAN single points of the bicrystal and the perfect crystal, in our DFT code, 2 runs (70 to 72 atoms): 133 to 543 s each on 16 vCPUs (AMD EPYC, Intel Xeon).", "search for the weakest cut, on the learned potential PET-MAD (70 atoms): 43 s on 16 vCPUs (AMD EPYC).", "r²SCAN relaxation and single point of the cleaved cell, in our DFT code, 2 runs (70 atoms): 365 to 419 s each on 16 vCPUs (AMD EPYC).", "PBEsol relaxation of the bulk, in our DFT code (1 atoms): 8 s on 16 vCPUs (AMD EPYC).", "PBEsol single points of the bicrystal and the perfect crystal, in our DFT code (70 atoms): 230 s on 16 vCPUs (Intel Xeon).", "PBEsol single point of the cleaved cell, in our DFT code (70 atoms): 213 s on 16 vCPUs (AMD EPYC).", "RPBE relaxation of the bulk, in our DFT code (1 atoms): 9 s on 16 vCPUs (AMD EPYC).", "RPBE single points of the bicrystal and the perfect crystal, in our DFT code (70 atoms): 243 s on 16 vCPUs (Intel Xeon).", "RPBE single point of the cleaved cell, in our DFT code (70 atoms): 166 s on 16 vCPUs (AMD EPYC).", "r²SCAN single points of the bicrystal and the perfect crystal, in our DFT code (138 atoms): 209 s on 32 vCPUs (Intel Xeon)."]}